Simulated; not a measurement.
{"film": "amorphous Ga₂O₃", "defect": "one added F", "series": "Added F atoms in amorphous Ga₂O₃, from site to site", "method": "Plane-wave PAW DFT in our DFT code, at the one k-point (¼, ¼, ¼) and at the film's own fixed lattice. r²SCAN found the structures, with the middle of a smooth cutoff at 330 eV in the searches and then at 540 eV. HSE06, DD-PBE0 and HISS are single points at those structures, at 510 eV. DD-PBE0 has 1/ε∞ = 0.307 of exact exchange, by the film's calculated ε∞, and HISS is a double range-separated hybrid. An even number of electrons was relaxed without spin, and then tested for a lower magnetic state in r²SCAN, but not in the hybrids. \"HSE06, relaxed\" is no single point, but has each structure converged again in HSE06. At each charge DFT relaxed starting structures about the site. Where a first round of those gave a form of the wanted sort, with an even number of electrons, a learned potential proposed more. The lowest form of that sort was taken, which needn't be the lowest in the cell. Where hops were searched, it then settled, step by step, into any lower minimum that it reaches with its charge kept, either over less than 0.2 eV or, if that minimum is no hop away, by a way no higher than its lowest hop. The film wasn't annealed about it. Only the ion F⁻ was searched, between the film's atoms or in the place of an O that it pushes out. The first starts lay within about 3.5 Å of the chosen O, and were followed wherever they relaxed to. A formation energy has the Fermi level at the same method's conduction edge, counts F from ½F₂ at rest, and has Kumagai and Oba's correction for a charge's images. The edges are from a 2×2×2 mesh through Γ. Electrons that spread over more than a quarter of the atoms are the band's, and give no value. Atoms' charges and spins, lengths and harmonic wavenumbers are r²SCAN's, the last with all but the defect's own atoms held. A free energy adds the ideal gases, those atoms' modes and an O₂'s spin states, less the chosen O's three modes for each O of the film that those atoms include or replace, and no other change in the film's vibrations or edges. To see whether the glass itself had relaxed, each of r²SCAN's forms was undone and relaxed, which can miss a gain. A form one hop away wasn't, and may include one. It's the end of a hop that was recorded, and others may end lower. In, Ga and Zn count as bonded to O, F or N within 2.65, 2.35 and 2.5 Å, and to Cl within 0.35 more. Two anions are bonded within 2.1 Å, or 2.3 with Cl. A metal's count of O leaves out an added O₂. Its bond to O is broken or made if it passes that length by 0.15 Å on both sides. Coordinates are in Å from the middle of the defect's anions, or from the O that has most of a lone hole, as are a form's distances to the chosen site and to other forms. The film's change leaves out any atom that is added or taken out, with its bonds.", "film's_making": "The film is modelled by 8 cubic, periodic and stoichiometric cells of 180 atoms, with no surface and no hydrogen of their own. A learned potential cooled each from a melt, at 10 K/ps from 1,900 to 700 K, at no pressure. r²SCAN relaxed the cells to zero pressure, though a cube keeps a shear stress of about 1 GPa, and aged them: it put a vacancy (neutral, and +2) or a proton at each O, or a hydride beside each metal atom, relaxed, undid that and relaxed again, and kept any form that was over 0.04 eV lower with no O–O or metal–metal bond. A wider search can still find lower ones. A sputtered or ALD film isn't made so, and its structure may differ.", "known_errors": "At 30 sites of ten such defects in three compositions, r²SCAN's search was repeated with up to twice the starts and other random shakes. Of their 55 forms, 51 kept their energy within 0.05 eV. The other four differed by 0.3 to 0.5 eV (20 to 35% of r²SCAN's mean gap), two each way, so a search can miss a lower form. In cells four times as large, relaxed again in r²SCAN at the lower cutoff and with no new search, 55 formation energies moved by 0.13 eV, and 39 levels by 0.12 (root mean squares; both about 9% of that gap). Those of charged added O, of two holes and of two trapped electrons moved by up to 0.5. At the same structures, 16 r²SCAN levels differed in VASP by 0.04 eV, and 47 formation energies by 0.08 (root mean squares; 3 and 6% of that gap).", "lab_check": "No energy or level of this defect in an amorphous film was compared with a measurement, so those and their trends with composition are unchecked. In crystals, the enthalpies of making ZnF₂ and GaF₃ from their metals' oxides and F₂, with O₂ given off, were compared with measured ones, at 298 K and with r²SCAN's harmonic modes. HSE06's were 2.5% off (0.05 eV for each F; a root mean square), within our bar of 0.2 eV, r²SCAN's and DD-PBE0's 3%, and HISS's 6%. HSE06's gap of amorphous InGaZnO₄ is 21% under measured ones, and DD-PBE0's and HISS's are 8 to 9% over.", "cell": {"atoms": "Ga72 O108", "side_Å": 12.87, "film's_density_g/cm³": 5.26}, "site": "cell 5, site 112, an O that was chosen at random, apart from its cell's others", "cell's_gap_eV": {"r²SCAN": 2.28, "HSE06": 3.43, "DD-PBE0": 4.73, "HISS": 4.48, "HSE06, relaxed": 3.5}, "calculated_static_permittivity_in_the_correction": 11.1, "charges": [{"charge": "−1", "starting_structures": "45", "it_is": "a fluoride ion", "its_anions": [{"atom": "F", "its_metals_(and_how_many_O_each_has)": "Ga at 2.01 Å (4 O), Ga at 2.02 Å (4 O)", "Bader_charge_e": -0.8}], "from_the_chosen_site_Å": 3.87, "film's_change": {"furthest_move": "O by 0.31 Å"}, "atoms_within_3.5_Å_xyz": "F 0.00 0.00 0.00; Ga 1.91 0.60 0.11; Ga -0.96 -0.73 -1.61; O 1.84 -0.22 1.82; O 1.27 2.19 -0.69; O 0.53 -0.18 -2.62; O -2.41 0.40 -1.14; O -0.07 -2.35 -1.39; O 2.78 -0.58 -1.02; Ga 0.58 0.18 3.03; Ga -0.25 3.19 -0.22; O -1.79 2.65 0.80; O -2.87 -0.91 1.51; O -0.95 1.19 3.09; Ga 1.60 -1.81 -2.51", "its_own_atoms'_wavenumbers_cm⁻¹": [362, 280, 219], "formation_energy_eV": {"r²SCAN": -3.9, "HSE06": -3.91, "DD-PBE0": -4.51, "HISS": -4.53, "HSE06, relaxed": -3.93}, "of_which_the_images'_correction_in_r²SCAN_eV": 0.13, "to_add_for_a_free_energy_eV": {"against": "1 bar of F₂", "100 °C": 0.33, "250 °C": 0.45}}], "note_on_the_runs": "A run of rough relaxations has up to four, with the time of all and the steps of the longest.", "run_times": ["rough r²SCAN relaxations of a search, in our DFT code, 13 runs (180 to 181 atoms): 72 to 1,158 s each on 4 vCPUs (AMD EPYC, Intel Xeon).", "relaxations with a learned potential, and not DFT (181 atoms): 8 s on one shared H100.", "r²SCAN relaxation and single point, in our DFT code (181 atoms): 171 s on 8 vCPUs (AMD EPYC).", "single points in HSE06, DD-PBE0, HISS, with the search for lower states, in our DFT code (181 atoms): 48 s on one H100.", "HSE06 relaxation and single point, in our DFT code (181 atoms): 28 s on one H100.", "r²SCAN force constants by finite differences, in our DFT code, 2 runs (180 to 181 atoms): 182 to 285 s each on 8 vCPUs (AMD EPYC).", "the molecule F₂ in each method, with its modes, in our DFT code (2 atoms): 117 s on 8 vCPUs (AMD EPYC).", "rough r²SCAN relaxations of a search, in our DFT code (180 atoms): 56 s on 8 vCPUs (AMD EPYC).", "r²SCAN relaxation and single point, in our DFT code (180 atoms): 20 s on one H200.", "single points in HSE06, DD-PBE0, HISS, with the search for lower states, in our DFT code (180 atoms): 40 s on one H200.", "HSE06 relaxation and single point, in our DFT code (180 atoms): 26 s on one H200.", "single points in r²SCAN, HSE06, DD-PBE0, HISS, with the search for lower states, in our DFT code (180 atoms): 137 s on one H200.", "single points in HSE06, with the search for lower states, in our DFT code (180 atoms): 42 s on one H200."]}